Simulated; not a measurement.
{"formula": "Co2OF3", "space_group": "Imma", "property": "magnetic ground state among collinear orders", "method": {"name": "r²SCAN+U (U = 2.3 eV on Co)", "program": "dft", "known_error": "On oxides and halides with a U in our tests, it told rightly whether a magnet has a net moment or is an antiferromagnet in 158 of 184, missed measured ordered moments by 0.3 μB on average, and gave an order to 10 of 11 that really have none. Its competing phases and elements may have used any of our builds. Put on one zero, their energies agreed within 0.13 meV per atom in nine of ten, but about one magnetic run in fifty ended in another state."}, "notes": ["The moments are spins alone, and a site's is that within a sphere whose radius is about 0.4 of its atom's shortest bond.", "A label such as Co1 counts that element's sites, in the structure's order.", "In our tests on five chlorides and bromides, the gap in r²SCAN with a U was up to 1.5 eV too narrow. We have tested no fluoride, whose gap may be several eV too narrow."], "caution": "Some of these results are doubtful; see the notes after them.", "structure": {"cell": {"a": 6.226, "b": 6.732, "c": 6.33}, "sites": [["Co", "4c", 0.25, 0.25, 0.25], ["Co", "4e", 0, 0.25, 0.7144], ["O", "4e", 0, 0.25, 0.44], ["F", "4e", 0, 0.25, 0.0268], ["F", "8g", 0.25, 0.5563, 0.25]], "relaxed_in": "r²SCAN+U (U = 2.3 eV on Co)", "starting_structure": "a calculated one from the Materials Project"}, "values": {"magnetic_order": "ferrimagnetic", "kind_of_order_is_decided_in_this_method": false, "net_moment_μB_per_formula_unit": 1.0, "magnetisation_T": 0.18, "site_moments_μB": {"Co1": -2.48, "Co2": 2.81, "O": 0.34, "F2": 0.07}, "list_of_orders": [{"order": "the ground state's order (spins opposed in none of the Co1–Co1 pairs at 3.14 Å, none of the Co2–Co2 pairs at 3.17 Å, all of the Co1–Co2 pairs at 3.37 Å and all at 3.73 Å)", "energy_meV_per_magnetic_atom": -98}, {"order": "spins opposed in none of the Co1–Co1 pairs at 3.14 Å, none of the Co2–Co2 pairs at 3.17 Å, all of the Co1–Co2 pairs at 3.37 Å and 1/3 at 3.73 Å", "energy_meV_per_magnetic_atom": -89}, {"order": "spins opposed in none of the Co1–Co1 pairs at 3.14 Å, all of the Co2–Co2 pairs at 3.17 Å, all of the Co1–Co2 pairs at 3.37 Å and 1/3 at 3.73 Å", "energy_meV_per_magnetic_atom": -84}, {"order": "spins opposed in all of the Co1–Co1 pairs at 3.14 Å, none of the Co2–Co2 pairs at 3.17 Å, half of the Co1–Co2 pairs at 3.37 Å and half at 3.73 Å", "energy_meV_per_magnetic_atom": -48}, {"order": "parallel spins", "energy_meV_per_magnetic_atom": 0}]}, "ground_state": {"method": "r²SCAN+U", "program": "dft", "energy_above_hull_meV_per_atom": 60}, "notes_on_the_results": {"notes": ["By their coarse meshes of k-points, the list's energies can be several meV off.", "Spins are parallel out to 3.15 Å, and opposed in all of the Co1–Co2 pairs at 3.33 Å and in all at 3.72 Å.", "This is the lowest state found from 12 collinear starts. The list's distances and energies, per Co, are from rougher runs with fewer k-points, on the structure relaxed from parallel spins. With the two compared states relaxed and with the full k-points, this state lies 107 meV per Co below parallel spins. The list leaves out further states, from −50 up.", "The electrons with a U may settle in several states, and this is the lowest that a search found in this cell."]}}